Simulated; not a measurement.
{"what": "The passage of one Mg atom through graphene with a divacancy whose 4 rim atoms are replaced by N and O in turn.", "series": ["Metals through graphene with a divacancy whose 4 rim atoms are replaced by N and O in turn (the metal changes)", "Mg through openings in graphene (the opening changes)"], "method": "Plane-wave PAW DFT in our DFT code, with a smooth cutoff about 540 eV, Gaussian smearing of 0.05 eV, a dipole correction and a search for lower electronic states at each minimum and top. Structures, and every value that names no other method, are from r²SCAN+rVV10 on a shifted 2×2 k-mesh, at its own lattice constant. The values of HSE06+rVV10, rev-vdW-DF2, RPBE are single points at those structures, and not their own minima or saddles. HSE06's rVV10 has our DFT code's own fitted damping. RPBE has no dispersion. Each value under energies includes the change that r²SCAN+rVV10 gave on a shifted 4×4 k-mesh. The periodic cell is neutral, with one guest, and the sheet free-standing, with no substrate, metal film or field. Energies are static, with no zero-point or thermal terms, and with collinear spin and no spin–orbit coupling.", "search": "The learned potential PET-MAD-S 1.6 proposed the structures: it dropped the atom on up to ten spots of each face (or of one, where they're alike) and put it at 16 random places in the sheet, all within 2.5 Å of the defect's middle, and relaxed 1 way through, of which 1 had its minima relaxed in DFT. The minima and tops given here were then relaxed in r²SCAN+rVV10, with every atom free and the cell fixed, the tops by a climbing elastic band. The atom was also dropped into the widest channel in r²SCAN+rVV10 itself. The path is the lowest over all those hops, which may be joined through copies by symmetry. Hops that looked far lower than the highest weren't climbed. No path was tried on which the atom stays behind in place of one of the sheet's, so a lower route may exist.", "lab_check": "The barriers are unchecked, as we found no measured one for a metal's passage through a known opening. Against related measurements, mostly on supported sheets or bulk crystals, r²SCAN+rVV10 missed two of our marks. Taking a top under the free atom's energy plus 0.3 eV as passable, it gave 4 of 5 reported outcomes (3 of them inferred with DFT's help), but not the only one that was blocked, Au at bilayer silica. For K on graphene it gave a binding 46% (0.46 eV) stronger, and a height just over 7% lower, than those on graphite, against marks of 25% and 7%. It met our marks on 6 bond lengths in graphene's holes (1.2% off on average; 4 are EXAFS fits of N-doped carbon powders) and on adatoms' sites and magnetism (5 of 6 right, but not Co's site).", "known_errors": "The search can miss a lower path or minimum. A second one, with other random starts and twice the effort, moved 5 of 58 random cases' barriers by over 0.1 eV: one down by 0.4 eV (53%), and four up by 8 to 14%. Another learned potential led DFT to a barrier over 0.1 eV lower in 2 of 27 (by 4 to 5%), and to such a deeper minimum in 1 of 28 (by 7% of its binding). Cells about twice as large moved 10 barriers by 0.05 eV on average (1.5% of their mean, but 45% of the smallest), and their binding energies by up to 7%, though the cases that depend most on the k-mesh weren't among them. In 4 cases VASP, on the same structures, differed by up to 0.02 eV in the barrier (at most 8%) and up to 0.13 eV in the binding energy (29% of that one).", "definitions": "A minimum counts if the guest has pulled none of the sheet's atoms from its place and lies within 3.3 Å of the defect's axis, or else only where no other was found. A landing is the lowest such one that an atom dropped from that side relaxed into, which can lie within the sheet, or at which the proposed paths stopped at over 0.5 Å from the middle on that side, if the way from there has the same top. A barrier is the path's top over that landing, so it leaves out the energy to get away again afterwards. The binding energy is the free atom's and the empty sheet's, less that of the deepest minimum that counts, which needn't lie on the path. A height is over the sheet's middle plane, as that lies about the atom. The solid metal is hcp Mg.", "empty_sheet": {"cell": "C66O2N2", "unstrained_lattice_constant_A": 2.455, "faces_are_alike": true, "widest_straight_channel_radius_to_the_nuclei_A": 1.89, "buckling_A": 0.01, "cell_moment_muB": {"r²SCAN+rVV10": 0.0, "HSE06+rVV10": 0.0, "rev-vdW-DF2": 0.0, "RPBE": 0.0}, "work_function_of_the_upper_face_eV": 4.34, "about": "This is the lowest form that was found from starts near the plain cut. One whose atoms have hopped to other sites could be lower.", "largest_move_as_the_opening_relaxed_A": 0.11}, "free_atom_moment_muB": {"r²SCAN+rVV10": 0.0, "HSE06+rVV10": 0.0, "rev-vdW-DF2": 0.0, "RPBE": 0.0}, "outcome": "From above the atom relaxes as far as it does from below, so no barrier was found on the way in. What holds it back is the depth of its minimum. In r²SCAN+rVV10 the opening holds the atom 3.3 eV more tightly than the perfect sheet does, so getting away costs more than passing.", "energies": {"barrier_from_above_eV": {"r²SCAN+rVV10": 0.0}, "binding_energy_eV": {"r²SCAN+rVV10": 3.48, "HSE06+rVV10": 3.32, "rev-vdW-DF2": 2.85, "RPBE": 2.15}, "deepest_minimum_over_the_solid_metal_eV": {"r²SCAN+rVV10": -1.67}, "deepest_minimum_over_an_adatom_on_the_perfect_sheet_eV": {"r²SCAN+rVV10": -3.34, "HSE06+rVV10": -3.15, "rev-vdW-DF2": -2.7, "RPBE": -2.2}}, "agreement": {"binding_energy": "The 4 functionals span 1.33 eV (38% of r²SCAN+rVV10's value), and agree on the sign."}, "landing_from_above": {"height_A": 0.11, "nearest_neighbours_A": {"N": [1.93, 1.93], "O": [1.94, 1.94]}, "guest_hirshfeld_moment_muB": 0.0, "guest_bader_charge_e": 1.74, "largest_move_of_a_sheet_atom_A": 0.09, "cell_moment_muB": {"r²SCAN+rVV10": 0.0, "HSE06+rVV10": 0.0, "rev-vdW-DF2": 0.0, "RPBE": 0.0}, "work_function_of_the_upper_face_eV": 3.62}, "structures": {"about": "Cartesian positions in Å, from r²SCAN+rVV10, of the guest and of 24 of the sheet's atoms about its way.", "cell": [[14.728, 0.0, 0.0], [-7.364, 12.755, 0.0], [0.0, 0.0, 14.0]], "empty": ["C -1.78 2.49 0.00", "O -0.57 1.84 0.00", "C -1.82 3.90 0.00", "C 1.82 -3.90 0.00", "O 0.57 -1.84 0.00", "C 1.78 -2.49 0.00", "N 1.84 0.41 0.00", "C 2.99 -0.27 0.00", "C 0.62 2.51 0.00", "C 1.84 1.75 0.00", "C 0.63 3.90 0.00", "C 2.97 -1.73 0.00", "C 4.28 0.38 0.00", "C 3.06 2.50 0.00", "C 4.29 1.79 0.00", "C -4.28 -0.38 0.00", "C -4.29 -1.79 0.00", "C -3.06 -2.50 0.00", "C -2.99 0.27 0.00", "N -1.84 -0.41 0.00", "C -2.97 1.73 0.00", "C -0.63 -3.90 0.00", "C -1.84 -1.75 0.00", "C -0.62 -2.51 0.00"], "landing_from_above": ["Mg 0.00 0.00 0.15", "C -1.81 2.51 0.03", "O -0.55 1.86 0.07", "C -1.82 3.90 0.02", "C 1.82 -3.90 0.02", "O 0.55 -1.86 0.07", "C 1.81 -2.51 0.03", "N 1.87 0.45 0.05", "C 3.03 -0.28 0.03", "C 0.68 2.57 0.02", "C 1.87 1.82 0.02", "C 0.64 3.95 0.00", "C 2.99 -1.72 0.03", "C 4.28 0.37 0.01", "C 3.09 2.53 -0.01", "C 4.31 1.80 0.00", "C -4.28 -0.37 0.01", "C -4.31 -1.80 -0.01", "C -3.09 -2.53 -0.01", "C -3.03 0.28 0.03", "N -1.87 -0.45 0.05", "C -2.99 1.72 0.03", "C -0.64 -3.95 0.00", "C -1.87 -1.82 0.01", "C -0.68 -2.57 0.02"]}, "run_times": ["relaxation with r²SCAN+rVV10 in our DFT code (2 atoms): 4 s on 8 vCPUs (AMD EPYC).", "starting structures, relaxed by the learned potential PET-MAD-S 1.6 (70 atoms): 54 s on 4 vCPUs (AMD EPYC).", "r²SCAN+rVV10 relaxations in our DFT code, with searches for lower electronic states, 7 runs (70 to 71 atoms): 152 to 427 s each on 16 vCPUs (AMD EPYC, Intel Xeon).", "a search for resting places and paths, by the learned potential PET-MAD-S 1.6 (71 atoms): 169 s on 8 vCPUs (AMD EPYC).", "single points in our DFT code, with searches for lower electronic states, by r²SCAN+rVV10, rev-vdW-DF2, RPBE, 3 runs (1 to 71 atoms): 46 to 555 s each on 16 vCPUs (AMD EPYC, Intel Xeon).", "HSE06+rVV10 single point in our DFT code, started from r²SCAN+rVV10's, with searches for lower electronic states (71 atoms): 43 s on one H100.", "HSE06+rVV10 single point in our DFT code, started from r²SCAN+rVV10's, with searches for lower electronic states, 2 runs (1 to 70 atoms): 12 to 43 s each on one H200.", "r²SCAN+rVV10 relaxation of the solid metal in our DFT code (2 atoms): 24 s on 8 vCPUs (AMD EPYC)."]}